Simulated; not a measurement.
{"formula": "Ni2AuGa2", "space_group": "P4/mbm", "property": "orbital make-up of the electronic states", "method": {"name": "r²SCAN, with Löwdin's projections of the states", "program": "our DFT code", "known_error": "In our tests on 61 crystals, our DFT code and VASP agreed within 0.05 eV on a centre and 1 point on a share nine times in ten, but another choice of orbitals often changes a share by 10 to 60% of itself, and typically moves a centre by 0.1 eV, or by 0.3 for an early metal's d and 0.7 for a metal's p."}, "notes": ["Our DFT code projects the states on free atoms' orbitals, made orthogonal by Löwdin's method, and our own script averages over energy, so counts and shares are approximate.", "A shell's centre is the mean energy of the middle 80% of its filled states, over all its element's atoms, and its marks are the means around their 10% and 90% points. Its count includes its share of the bonds, so a formally empty shell has one too.", "Energies are from the Fermi level, and states are counted down to −12 eV, or −17 for Ga 4s and Ga 4p. A shell may have gaps between its marks, so its centre is a mean and needn't be a level. Weight in a distant band can pull a mark far out, and the centre too.", "Densities of states are of both spins, and are converged to about 5%, except beside narrow peaks and in dips. Those at the Fermi level are averaged over about 0.1 eV, so beside a steep edge they take in its tail.", "The rest of the states lies in shells that aren't named, such as most elements' outer s, or in no orbital, as between the atoms. Most metals' empty p shells aren't projected on, so their neighbours' counts and shares take in part of that weight.", "These states are calculated without spin–orbit coupling, which would split Au 5d."], "values": {"filled_shells": {"Ni 3d": {"electrons_per_atom": 8.9, "centre_eV": -1.87, "lower_mark_eV": -3.5, "upper_mark_eV": -0.9}, "Au 5d": {"electrons_per_atom": 9.6, "centre_eV": -5.04, "lower_mark_eV": -6.5, "upper_mark_eV": -2.8}, "Ga 4s": {"electrons_per_atom": 1.2, "centre_eV": -7.52, "lower_mark_eV": -10.5, "upper_mark_eV": -3.2}, "Ga 4p": {"electrons_per_atom": 2.5, "centre_eV": -4.33, "lower_mark_eV": -8.6, "upper_mark_eV": -0.9}}, "states_at_the_fermi_level_per_eV_per_atom": 0.4, "mean_states_per_eV_per_atom_in_ranges_from_the_fermi_level": {"−1.5 to 0 eV": 1.03, "−0.3 to 0 eV": 0.51, "0 to 0.3 eV": 0.29, "0 to 1.5 eV": 0.22}, "shares_at_the_fermi_level_percent": {"Ni 3d": 56, "Ga 4p": 26, "Au 5d": 4, "Ga 4s": 4, "the rest": 10}, "states_at_the_fermi_level_per_eV_per_atom_of_its_element": {"Ni 3d": 0.57, "Au 5d": 0.077, "Ga 4s": 0.037, "Ga 4p": 0.26}}, "structure": {"cell": {"a": 6.912, "c": 2.793}, "sites": [["Ni", "4g", 0.1466, 0.6466, 0], ["Au", "2b", 0, 0, 0.5], ["Ga", "4h", 0.3545, 0.8545, 0.5]], "relaxed_in": "r²SCAN", "starting_structure": "a calculated one from the Alexandria database"}, "ground_state": {"method": "r²SCAN", "program": "our DFT code", "energy_above_hull_meV_per_atom": 69, "magnetic_order": "none"}, "notes_on_the_results": {"notes": ["Within 1.5 eV of the Fermi level the density of states, per eV and atom and averaged over about 0.1 eV, is highest (3.07) at −1.45 eV. It stays above half of that from −1.93 to −1.23 eV, which reaches beyond those 1.5 eV. Within 1.5 eV of the Fermi level it is lowest (0.18) at +0.80 eV."]}, "run_times": {"this_property": ["Our DFT code, r²SCAN single point with density of states (10 atoms, 325 k-points, 2,300-point k-mesh for the density of states): 24 s on 16 vCPUs (Intel Xeon)."]}}